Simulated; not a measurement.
{"formula": "NaInAs2O7", "space_group": "C2/c", "property": "band gap", "method": {"name": "HSE06, without phonons or spin–orbit coupling, but for the values that name the coupling", "program": "dft", "known_error": "In our tests on crystals other than halides to which it gave 4 to 6 eV, HSE06 missed 14 measured band gaps by 0.4 eV on average, nearly always too narrow, and 28 edges of absorption by as much, either way."}, "notes": ["Coordinates of k are in the reciprocal axes of the conventional cell."], "structure": {"cell": {"a": 10.313, "b": 8.715, "c": 13.946, "beta": 110.05}, "sites": [["Na", "8f", 0.0984, 0.1402, 0.1214], ["In", "8f", 0.1378, 0.2649, 0.6397], ["As", "8f", 0.1232, 0.4575, 0.4235], ["As", "8f", 0.1687, 0.0767, 0.8657], ["O", "8f", 0.0242, 0.0921, 0.8947], ["O", "8f", 0.0231, 0.4631, 0.6498], ["O", "8f", 0.0921, 0.2963, 0.478], ["O", "8f", 0.1756, 0.0963, 0.3157], ["O", "8f", 0.1923, 0.4025, 0.0197], ["O", "8f", 0.195, 0.2269, 0.8008], ["O", "8f", 0.2434, 0.4342, 0.3698]], "relaxed_in": "r²SCAN", "starting_structure": "a measured one from the Crystallography Open Database"}, "values": {"band_gap_eV": 4.63, "gap_type": "direct", "valence_top_at": "Γ", "conduction_bottom_at": "Γ", "least_direct_gap_eV": 4.63, "band_gap_with_spin_orbit_eV": 4.63}, "ground_state": {"method": "r²SCAN", "program": "dft", "energy_above_hull_meV_per_atom": 0, "band_gap_eV": 3.42, "magnetic_order": "none"}, "notes_on_the_results": {"notes": ["The valence bands are as high at a point near k = (0, 0.33, 0), to within 0.01 eV.", "Spin–orbit coupling doesn't change the gap in r²SCAN on this structure, and so is taken not to change HSE06's."]}, "run_times": {"this_property": ["HSE06 single point with band energies (44 atoms, 9 k-points, bands at 6 k-points): 43 s on 16 vCPUs (AMD EPYC).", "r²SCAN+SOC single point with band energies (44 atoms, 24 k-points, with a search for the band edges over many further k-points): 40 s on 16 vCPUs (AMD EPYC).", "Together these used 22 vCPU-minutes.", "Of these, the runs added for a study of the band edges with spin–orbit coupling (methods run: r²SCAN+SOC) used 11 vCPU-minutes.", "A calculation may also rest on runs that weren't added for it."]}}